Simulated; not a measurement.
{"formula": "LiSrBS3", "space_group": "Pnma", "property": "dielectric response", "method": {"name": "r²SCAN perturbation theory, at 0 K", "program": "dft", "known_error": "In our tests against measurements, in r²SCAN, electronic permittivities of main-group and closed-shell compounds were typically 4% too high (65 crystals)."}, "notes": ["The indices and the reflectance, at normal incidence, hold well below the gap and above the vibrations, and the polarisability is by Clausius and Mossotti's relation. A single permittivity is a mean over directions, and the single index and the reflectance follow from the mean electronic permittivity. The principal indices are listed lowest first, and the birefringence is their spread.", "Tensors have x along a and y in the plane of a and b, and a Born tensor is that of the atom at its site's listed position, with a row for each direction of the field. An element's sites are numbered in the structure's order.", "The listed frequencies are harmonic, at Γ and transverse, with each degenerate set given once, and a negative one is imaginary. Stability away from Γ wasn't calculated.", "The remaining notes are on the crystal's structure and ground state.", "The gap in r²SCAN is typically 20 to 30% too narrow, by our tests."], "values": {"static_permittivity": null, "electronic_permittivity": 4.3, "ionic_permittivity": null, "refractive_index": 2.07, "principal_refractive_indices": [2.02, 2.049, 2.149], "birefringence": 0.129, "reflectance_below_the_gap": 0.122, "electronic_polarisability_Å3_per_formula_unit": 15.2, "static_permittivity_tensor": null, "electronic_permittivity_tensor": [[4.2, 0, 0], [0, 4.62, 0], [0, 0, 4.08]], "born_charges_e": [{"site": "Li", "mean": 1.13, "tensor": [[1.16, 0.32, -0.12], [0.29, 1.25, 0.2], [-0.08, 0.14, 0.98]]}, {"site": "Sr", "mean": 2.49, "tensor": [[2.65, 0, 0.23], [0, 2.26, 0], [-0.27, 0, 2.55]]}, {"site": "B", "mean": 1.48, "tensor": [[1.31, 0, 1.33], [0, 2.31, 0], [1.29, 0, 0.82]]}, {"site": "S1", "mean": -1.74, "tensor": [[-2.07, 0, -0.45], [0, -1.3, 0], [-0.52, 0, -1.84]]}, {"site": "S2", "mean": -1.68, "tensor": [[-1.53, -0.23, 0.19], [-0.36, -2.26, 0.19], [0.22, 0.15, -1.25]]}], "infrared_active_frequencies_cm-1": [-65, -61, -51, 102, 115, 127, 145, 145, 146, 152, 160, 169, 198, 200, 254, 269, 271, 280, 309, 310, 411, 413, 417, 448, 448, 482, 489, 813, 838, 842], "permittivity_that_each_adds": null, "other_optical_frequencies_cm-1": [-19, 69, 74, 77, 79, 83, 91, 102, 110, 136, 138, 140, 140, 149, 151, 152, 156, 157, 160, 168, 180, 198, 201, 251, 274, 274, 285, 301, 302, 412, 450, 450, 484, 486, 809, 819, 822, 827, 844], "highest_polar_longitudinal_frequency_cm-1": 868}, "structure": {"cell": {"a": 7.554, "b": 9.118, "c": 7.071}, "sites": [["Li", "4a", 0, 0, 0], ["Sr", "4c", 0.1422, 0.25, 0.4725], ["B", "4c", 0.2135, 0.25, 0.0385], ["S", "4c", 0.023, 0.25, 0.878], ["S", "8d", 0.1969, 0.5793, 0.6321]], "relaxed_in": "r²SCAN", "starting_structure": "a measured one from the Crystallography Open Database"}, "ground_state": {"method": "r²SCAN", "program": "dft", "energy_above_hull_meV_per_atom": 0, "magnetic_order": "none"}, "notes_on_the_results": {"notes": ["The static permittivity is too unsure to count as a result. A vibration at Γ is imaginary, at 65i cm⁻¹, so in r²SCAN the crystal would distort, unless zero-point motion or heat holds it. The ions' response holds only at a minimum. Moving the atoms along the vibration at 65i cm⁻¹ would lower the space group to Pna2_1. From the electrons and the real vibrations alone, the static permittivity would be 9.37 along a, 7.59 along b and 8.42 along c, with a mean of 8.46. That leaves out a polar vibration that came out imaginary or at zero, so a real crystal's value may be far higher for a field along that vibration's dipole.", "The lowest optical vibration's kinetic energy is 73% Li and 19% S, and the highest one's 83% B and 17% S.", "By site, the lowest vibration's kinetic energy is 73% Li and 11% S1.", "The structure's symmetry forbids piezoelectricity."]}, "run_times": {"this_property": ["r²SCAN DFPT Γ-point phonons, permittivity and Born charges with their ground state (24 atoms, 36 k-points, further k-points of its own for the field's response): 6.0 min on 4 vCPUs (Intel Xeon Platinum 8488C)."]}}